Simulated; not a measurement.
{"formula": "Na3La2NpSe6", "space_group": "C2/m", "property": "Mössbauer parameters", "of": {"nucleus": "237Np"}, "method": {"name": "r²SCAN+rVV10", "program": "dft", "known_error": "In our tests its isomer shifts missed 6 measured ones by 6 mm/s on average, of a range of 92."}, "notes": ["The parameters are for atoms at rest. They are calculated with harder PAW data than usual. Velocities are for the γ ray of 59.54 keV. The coupling is eQVzz, for the ground level's tabulated quadrupole moment Q of +3886 mb (Stone, IAEA, INDC(NDS)-0833, 2021).", "The isomer shift is against NpAl₂, from the density at the nucleus by a straight line that is fitted to the measured shifts of 6 sites. So few sites, of which only one is in a metal, make the known error itself unsure. The one of Np(VI) was missed by 16 mm/s when it was left out of the fit. We haven't compared this nucleus's calculated couplings with measured ones.", "Spin–orbit coupling is left out, which can move the gradients at and beside Np. In our tests it moved some heavy elements' by next to nothing, and Bi's in Bi₂Se₃ by over half.", "The gradients are those of the magnetic state, whose order, uneven filling of the orbitals or slight distortion can give a site a gradient or an asymmetry that the structure's symmetry forbids.", "The remaining notes are on the crystal's structure and ground state.", "A partly filled 5f shell has several states in r²SCAN, and a calculation can end in one that is up to 0.1 eV per atom above the lowest, with another gap and another ranking of the magnetic orders.", "The ground state's moments on neptunium are the spins alone, without the orbital moments that spin–orbit coupling brings. The real moments on neptunium, and their order, may be quite different, or they may vanish.", "r²SCAN puts the filled 5f levels of neptunium too high and the empty ones too low, so the real gap may be much wider than r²SCAN's.", "r²SCAN+rVV10 can choose the wrong magnetic order, or give one to a crystal that really has none."], "values": {"sites": {"Np": {"isomer_shift_mm_per_s": 23, "quadrupole_coupling_mm_per_s": null}}}, "structure": {"cell": {"a": 7.475, "b": 12.947, "c": 7.274, "beta": 110.04}, "sites": [["Na", "2a", 0, 0, 0], ["Na", "4g", 0, 0.3332, 0], ["La", "4h", 0, 0.1666, 0.5], ["Np", "2d", 0, 0.5, 0.5], ["Se", "4i", 0.2521, 0, 0.7401], ["Se", "8j", 0.2444, 0.336, 0.7412]], "relaxed_in": "r²SCAN+rVV10", "starting_structure": "a calculated one from the Alexandria database"}, "ground_state": {"method": "r²SCAN+rVV10", "program": "dft", "energy_above_hull_meV_per_atom": 0, "magnetic_order": "antiferromagnetic"}, "notes_on_the_results": {"notes": ["At Np the calculation gives a quadrupole coupling eQVzz of +17.43 mm/s, from Vzz = +8.91 at 55° to its shortest bond (to Se) and η = 0.09, with Vzz in 10²¹ V/m².", "No quadrupole coupling is given as a value, since the f shell may be partly filled, and this calculation can't be relied on for which of its orbitals are filled.", "No hyperfine field is given, since at Np it usually comes mostly from the 5f electrons' orbital moment, which needs spin–orbit coupling.", "The remaining notes are on the crystal's structure and ground state.", "The spins lie 7.3 Å or more apart and hardly couple, so they would be paramagnetic at all but the lowest temperatures."]}, "run_times": {"this_property": ["r²SCAN+rVV10 single point with electric field gradients (24 atoms, 75 k-points, spin-polarised, 800 eV cutoff): 6.7 min on 16 vCPUs (Intel Xeon)."]}}